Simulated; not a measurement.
{"step": "Al(CH3)(Cp)* → Al(CH3)* + (Cp)*", "abbreviations": {"Cp": "cyclopentadienyl, C5H5"}, "face": "Al₃Sc(111)", "about": "Part of a network of reactions for the thermal atomic layer deposition of Al3Sc on itself. The slab was cut from the crystal at rev-vdW-DF2's lattice (a = 4.094 Å), and is 7.3 Å thick, with its lowest 50% of atoms held and Al and Sc outermost. In rev-vdW-DF2 it had the lowest surface energy of 9 endings of 5 low-index faces that aren't polar, each in its smallest cell, at chemical potentials midway between those of the film's equilibria with its two neighbouring solids. In rev-vdW-DF2's tests of this slab with Cl, CO and an adatom, a finer k-mesh than the energies' moved an energy of adsorption by up to 0.03 eV (2.3%), a wider cell (where the site was the same) by 0.04 eV (2.8%), and more held layers by 0.11 eV (7.6%), where the percentages are of those energies' mean size.", "method": "Plane-wave PAW DFT in our DFT code. rev-vdW-DF2 made the structures and vibrations, from starts that learned potentials proposed, and r²SCAN+rVV10, optB88-vdW and RPBE are single points on those structures. optB88-vdW is close kin to rev-vdW-DF2, so their agreement shows little, and RPBE has no dispersion, so it binds large fragments too weakly. A star marks what is adsorbed. Each fragment is alone in its cell on a clean face, where a film that grows is crowded and rough. Energies are electronic, with no zero-point energy unless they say so. The slab is Al48Sc16, with its lowest 32 atoms held, in a cell of 1.16 nm² by 25 Å, with a dipole correction. Its k-mesh is 2×2 shifted for structures and 3×3 shifted for energies, which are extrapolated from a Gaussian smearing of 0.2 eV. Each energy had a search for lower electronic states. rev-vdW-DF2's also tested for a magnet, and the other methods have spin only where it found one. Wavenumbers are with the slab held still, so by the reduced mass the stretch of a bond to one of its atoms is too low, by up to about half where that atom is much the lighter. Reactants and products are each at their lowest found, and apart, from runs that aren't among those timed here. Atoms count as bonded within 1.22 times the sum of their covalent radii plus 0.1 Å, and hollows of different stacking aren't told apart.", "search": "The learned potential PET-MAD began 32 scans, and refined the lowest, which it also tried at 24 other places. Another learned potential climbed from 32 copies of the lowest tops. DFT tried 3 of the lowest paths, and a lower one may exist. Moves between sites and conformers are taken to be faster than the step. One calculator jumped between all these structures, which is the likely cause of any warning on its trajectory's energy.", "known_errors": ["Against 15 barriers of small molecules on Ru, Rh, Ir and NiAl, derived from measurements (three are those of functionals that match molecular beams, one of them RPBE), the mean absolute error was 0.41 eV (46% of the mean size) in rev-vdW-DF2, 0.50 (55%) in r²SCAN+rVV10, 0.35 (39%) in optB88-vdW and 0.16 (18%) in RPBE. On average rev-vdW-DF2 put the 7 from the gas 0.56 eV (77%) too low, the 5 splittings on the surface 0.29 eV (31%) too low and the 3 recombinations 0.28 eV (22%) too high. In rev-vdW-DF2, 29 differences between them of over 0.2 eV (0.87 on average) were 58% off, and 86% had the right sign. So rev-vdW-DF2 missed our pass mark (0.2 eV and 25%, with differences under 50% off and 85% right in sign). RPBE met it. Trends between faces are barely tested. No measured case had a halogen, a precursor or a large ligand, or was on Mo or a silicide.", "In all 26 whole reactions that were checked against tabulated enthalpies (of metal halides, carbonyls and RuO₄), all four methods put the way from the gaseous precursor to the film too far uphill, by a mean 1.6 to 1.9 eV a molecule (47% to 57% of the mean size). Their spread doesn't show this error, and how it's shared among the steps is unknown.", "A random 162 steps were searched again on PET-MAD alone, about three times as hard and from another seed. In rev-vdW-DF2 its top was over 0.1 eV lower (about 14% of a typical barrier) in 24, and that much higher in 11. Only 10 of the lower ones were converged saddles that lead to the products, and those were at most 0.5 eV lower.", "As a test of the program alone, VASP made r²SCAN+rVV10 single points on the same structures for 1099 steps of smaller fragments without spin. Its barriers differed from our DFT code's by a mean 0.004 eV (0.6% of their mean size), and by at most 0.03."], "outcome": "The top is a saddle that was converged on DFT's forces, with a negative curvature along its mode. DFT relaxations from its two sides gave the structures before and after it. Those could stop at 0.05 eV/Å, so either may be a shelf and no true minimum.", "top_above_the_reactants_eV": {"rev-vdW-DF2": 0.16, "r²SCAN+rVV10": 0.12, "optB88-vdW": 0.17, "RPBE": 0.03, "range": "0.14 eV, 117% of their mean size (0.05 eV without RPBE)"}, "reaction_energy_eV": {"rev-vdW-DF2": -0.92, "r²SCAN+rVV10": -0.98, "optB88-vdW": -0.87, "RPBE": -0.93, "range": "0.11 eV, 12% of their mean size (0.11 eV without RPBE)", "signs": "agree"}, "rates": {"about": "By transition-state theory, at kT/h over the highest in free energy of the top and the two sides, with no tunnelling, diffusion or count of equivalent paths. Where two fragments meet, a constant is per site, and is to be multiplied by both coverages. The adsorbate's atoms vibrate harmonically on a rigid slab, with imaginary modes and those under 50 cm⁻¹ raised to that, which understates the entropy of what is loosely bound.", "°C": [200, 300, 400], "forward": {"rev-vdW-DF2_zero_point_change_to_the_top_eV": 0.0, "rev-vdW-DF2_prefactor_over_the_top_at_300_°C_per_s": "7.8e+12", "log10_rate_constant_per_s": {"rev-vdW-DF2": [11.1, 11.5, 11.7], "r²SCAN+rVV10": [11.5, 11.8, 12.0], "optB88-vdW": [11.0, 11.4, 11.6], "RPBE": [12.5, 12.6, 12.7], "range": [1.5, 1.2, 1.1], "range_without_RPBE": [0.5, 0.4, 0.4]}}, "backward": {"rev-vdW-DF2_zero_point_change_to_the_top_eV": -0.03, "rev-vdW-DF2_prefactor_over_the_top_at_300_°C_per_s": "3.6e+12", "log10_rate_constant_per_s": {"rev-vdW-DF2": [1.3, 3.3, 4.7], "r²SCAN+rVV10": [1.1, 3.1, 4.6], "optB88-vdW": [1.8, 3.7, 5.0], "RPBE": [2.6, 4.4, 5.6], "range": [1.5, 1.3, 1.0], "range_without_RPBE": [0.7, 0.6, 0.4]}}}, "in_rev-vdW-DF2": {"apart": {"Al(CH3)(Cp)*": "Al to 2 Al and 1 Sc; C to 1 Sc", "Al(CH3)*": "Al to 3 Al", "(Cp)*": "C to 1 Sc (×5)"}, "along_the_path": {"before": {"eV_against_the_top_on_the_structures_mesh": -0.05, "parting_Al1–C6_Å": 2.25, "bonded": "Al to 3 Al; C to 1 Sc"}, "top": {"eV_against_the_top_on_the_structures_mesh": 0.0, "parting_Al1–C6_Å": 2.33, "bonded": "Al to 3 Al and 1 Sc; C to 1 Sc"}, "after": {"eV_against_the_top_on_the_structures_mesh": -0.72, "parting_Al1–C6_Å": 3.4, "bonded": "Al to 3 Al; C to 1 Sc (×5)"}}, "at_the_top": {"bonds_to_the_slab_Å": {"Al1–Al(s)": [2.64, 2.65, 3.08], "Al1–Sc(s)": [3.28], "C10–Sc(s)": [2.55]}, "own_bonds_Å": {"Al1–C2": 1.99, "Al1–C6": 2.33, "C6–C8": 1.42, "C8–C10": 1.41, "C10–C12": 1.42, "Al1–C14": 2.43, "C6–C14": 1.43, "C12–C14": 1.42}, "bader_charge_e": -0.35, "bader_charges_e": {"Al1": 1.07, "C2": -0.7, "C6": -0.28, "C8": -0.1, "C10": -0.2, "C12": -0.13, "C14": -0.22}, "work_function_eV": {"clean": 4.43, "with_it": 4.11}, "d_band_centre_of_the_bonded_atoms_when_clean_eV": 1.95, "largest_move_of_a_slab_atom_Å": 0.49, "wavenumbers_cm-1": "41i 40 48 62 77 113 131 144 147 199 217 267 575 591 600 633 661 712 730 751 811 817 837 844 992 1002 1044 1044 1110 1168 1235 1331 1344 1390 1401 1410 1414 2918 2990 3008 3101 3103 3114 3130 3135", "structure_Å": "Al1 0.00 0.00 2.00; C2 -1.24 0.77 3.35; H3 -2.05 0.06 3.57; H4 -0.71 0.98 4.30; H5 -1.71 1.71 3.01; C6 1.10 -1.38 3.54; H7 0.16 -1.46 4.07; C8 1.84 -2.47 3.02; H9 1.51 -3.50 2.98; C10 3.13 -2.00 2.67; H11 3.97 -2.62 2.38; C12 3.17 -0.60 2.90; H13 4.05 0.05 2.80; C14 1.93 -0.21 3.46; H15 1.71 0.77 3.87; Sc(s) 2.42 -1.39 0.29; Al(s) -0.50 -1.49 -0.12; Al(s) -1.94 1.13 -0.11; Al(s) 1.05 1.19 -0.12"}}, "run_times": ["a search for a fragment's poses with the learned potential PET-MAD (79 atoms): 853 s on 16 vCPUs (AMD EPYC).", "a search for a step's saddles with the learned potential PET-MAD (79 atoms): 2,057 s on 16 vCPUs (AMD EPYC).", "rev-vdW-DF2 search for a saddle and its ends in our DFT code, with the learned potential PET-MAD choosing the steps, 2 runs (79 atoms): 266 to 460 s each on 16 vCPUs (AMD EPYC).", "rev-vdW-DF2 relaxation of a slab in our DFT code (64 atoms): 17 s on 16 vCPUs (AMD EPYC).", "rev-vdW-DF2 single point on a slab in our DFT code, with a search for lower electronic states, 3 runs (64 to 79 atoms): 14 to 238 s each on 16 vCPUs (AMD EPYC).", "r²SCAN+rVV10 single point on a slab in our DFT code, with a search for lower electronic states, 2 runs (64 to 79 atoms): 59 to 123 s each on 16 vCPUs (AMD EPYC).", "optB88-vdW single point on a slab in our DFT code, with a search for lower electronic states, 2 runs (64 to 79 atoms): 23 to 48 s each on 16 vCPUs (AMD EPYC).", "RPBE single point on a slab in our DFT code, with a search for lower electronic states, 2 runs (64 to 79 atoms): 12 to 36 s each on 16 vCPUs (AMD EPYC).", "searches for saddles and their ends with a learned potential, and not DFT (79 atoms): 22 s on one shared H100.", "rev-vdW-DF2 force constants of an adsorbate by finite differences in our DFT code, 3 runs (79 atoms): 328 to 452 s each on 16 vCPUs (AMD EPYC)."]}